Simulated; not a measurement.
{"formula": "ZrCl3", "space_group": "C2/m", "property": "dielectric response", "method": {"name": "r²SCAN perturbation theory for the field, and r²SCAN+rVV10 finite displacements for the vibrations, at 0 K", "program": "dft", "known_error": "In our tests against measurements, in r²SCAN, electronic permittivities under 5, in transition metals' compounds, were typically 10% off (4 crystals), and static ones under 20 were 4% off (85, mostly measured at room temperature)."}, "notes": ["In our tests on crystals that have gaps under 1.5 eV and no Pb or Bi, the electronic permittivity was up to 40% off.", "The indices and the reflectance, at normal incidence, hold well below the gap and above the vibrations, and the polarisability is by Clausius and Mossotti's relation. A single permittivity is a mean over directions, and the single index and the reflectance follow from the mean electronic permittivity. The principal indices are listed lowest first, and the birefringence is their spread.", "Tensors have x along a and y in the plane of a and b, and a Born tensor is that of the atom at its site's listed position, with a row for each direction of the field. An element's sites are numbered in the structure's order.", "The listed frequencies are harmonic, at Γ and transverse, with each degenerate set given once. Stability away from Γ wasn't calculated."], "caution": "Some of these results are doubtful; see the notes after them.", "values": {"static_permittivity": 6.32, "electronic_permittivity": 4.3, "ionic_permittivity": 2.02, "refractive_index": 2.07, "principal_refractive_indices": [1.792, 2.005, 2.381], "birefringence": 0.589, "reflectance_below_the_gap": 0.122, "electronic_polarisability_Å3_per_formula_unit": 12.7, "static_permittivity_tensor": [[7.6, 0, 0.44], [0, 7.54, 0], [0.44, 0, 3.83]], "electronic_permittivity_tensor": [[4.02, 0, 0.03], [0, 5.67, 0], [0.03, 0, 3.21]], "born_charges_e": [{"site": "Zr", "mean": 2.92, "tensor": [[3.92, 0, 0.57], [0, 2.63, 0], [0.36, 0, 2.22]]}, {"site": "Cl1", "mean": -0.66, "tensor": [[-0.62, 0, 0.35], [0, -0.59, 0], [0.31, 0, -0.77]]}, {"site": "Cl2", "mean": -1.13, "tensor": [[-1.65, -0.53, -0.46], [-1.08, -1.02, 0.02], [-0.33, 0.14, -0.72]]}], "infrared_active_frequencies_cm-1": [88, 114, 128, 205, 209, 252, 279, 284, 348], "permittivity_that_each_adds": [0.21, 0.2, 0.05, 0.28, 0.27, 0.16, 0.13, 0.61, 0.1], "other_optical_frequencies_cm-1": [87, 97, 109, 133, 151, 202, 204, 226, 274, 285, 309, 318], "highest_polar_longitudinal_frequency_cm-1": 366}, "structure": {"cell": {"a": 6.303, "b": 10.613, "c": 6.071, "beta": 90.25}, "sites": [["Zr", "4g", 0, 0.1426, 0], ["Cl", "4i", 0.1731, 0, 0.7286], ["Cl", "8j", 0.1783, 0.3266, 0.7655]], "relaxed_in": "r²SCAN+rVV10", "starting_structure": "a calculated one from the Materials Project"}, "ground_state": {"method": "r²SCAN+rVV10", "program": "dft", "energy_above_hull_meV_per_atom": 4, "magnetic_order": "none", "kind_of_order_is_decided_in_this_method": false}, "notes_on_the_results": {"notes": ["Light that passes straight through the layers has indices of 2.005 and 2.381, which differ by 0.376. The least direct gap is only 0.73 eV in r²SCAN+rVV10, whose gaps are usually too narrow, so the electronic permittivity and the figures that grow with it may be too large. In our tests r²SCAN's ε∞ was 7% above measurement in GaAs, but 29% in Cu₂O, whose band edge has d states.", "For a field straight across the layers the static permittivity is 3.83. Of the 2.02 that the ions add to the mean permittivity, 0.61 comes from the vibration at 284 cm⁻¹ (kinetic energy 63% Cl and 37% Zr), 0.28 from that at 205 cm⁻¹ (90% Cl and 10% Zr) and 0.27 from that at 209 cm⁻¹ (80% Cl and 20% Zr). The lowest vibration that adds 0.1 or more is at 88 cm⁻¹ (89% Cl and 11% Zr), and adds 0.21. The polar vibrations' mean frequency, weighted by what each adds and taken over inverse squares, is 169 cm⁻¹.", "The lowest optical vibration's kinetic energy is 77% Cl and 23% Zr, and the highest one's 65% Cl and 35% Zr.", "The structure's symmetry forbids piezoelectricity.", "The remaining notes are on the crystal's structure and ground state.", "The crystal's relaxation began in space group P-31m with 8 atoms in the primitive cell, and didn't keep that symmetry.", "A rougher run with a net moment of 1 μB held in the primitive cell lay 6.8 meV per atom lower, so a state with moments probably lies lower.", "At its size, the gap in r²SCAN+rVV10 is typically 20 to 40% too narrow, by our tests, and can be under half the real one."]}, "run_times": {"this_property": ["r²SCAN+rVV10 finite-difference Γ-point phonons with their ground state (8 atoms, 180 k-points): 97 s on 16 vCPUs (Intel Xeon).", "r²SCAN DFPT permittivity and Born charges with their ground state (8 atoms, 180 k-points, further k-points of its own for the field's response): 9 s on 16 vCPUs (AMD EPYC).", "Together these used 28 vCPU-minutes."]}}